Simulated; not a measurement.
{"material": "amorphous SiO₂/largely crystalline HfO₂ with an oxide layer of 50% Ca and 50% Ga", "family": "dipole layers between amorphous silica and largely crystalline hafnia", "design": {"dopant": "Ca", "codopant": "Ga", "share": 50}, "added_cations_1e14_per_cm2": {"Ca": 3.63, "Ga": 3.63}, "method": "Learned potentials made this structure. NEP89 quenched the two films, and PET-MAD relaxed them, and then, with every mass set to 25 u, melted the middle of the stack at 5000 K, held it at 3200 K for 4.5 ps, cooled it to 1400 K in 9 ps and then to 100 K, and relaxed it. r²SCAN at 500 eV (PAW, Γ point, dipole correction) then relaxed it for up to 12 steps, towards 0.12 eV/Å. Atoms tagged 0 stayed where the potentials put them, and those tagged 2 moved as one body. The undoped stacks' and crystalline oxides' values were calculated beforehand in the DFT code, with the same PAW files. A threshold shift is the vacuum step of a blank, which is the same stack with a layer of HfO₂, less this stack's.", "check_against_measurements": "This method missed its check: for six elements, differences between mean shifts were 0.32 V off, where 0.25 was allowed and predicting no change gives 0.44. That supports a large change's direction, and not its size. The other quantities are unchecked. No measured shift was compared for Ca. No measured shift was compared for Ga.", "limits": "There is no silicon channel, gate metal or fixed charge, and the layer was put at the interface by hand. The potentials have no explicit long-range electrostatics. PET-MAD's energies favour large dipoles more than r²SCAN's do, so it probably exaggerates differences between layers. The slab's free faces can set its gap. The melt's height is fixed by an assumed volume for each oxide, which the added thickness mostly repeats.", "note": "This is one small glass. Its step scatters from glass to glass by 0.6 to 1.2 V, depending on the layer, so only the mean of many is a prediction. A state's shares are as the DFT code divides it among the atoms, and another division would give other shares.", "zero_of_the_shifts": "The blank only adds HfO₂ to HfO₂, which should shift nothing, yet its vacuum step lies 0.26 ± 0.05 V from that of the stack with no layer, for an unknown cause. So the zero of these shifts is unsure by about that much, and those from the blank were mostly more negative than the measured ones.", "threshold_shift_of_all_cells_V": {"mean": -0.454, "standard_error": 0.081, "cells": 127, "mean_from_the_stack_with_no_layer": -0.193}, "r2SCAN": {"vacuum_step_hafnia_less_silica_eV": 1.802, "slab_gap_eV": 2.084, "highest_filled_state_shares": {"O": 0.95, "Si": 0.0, "Hf": 0.04, "Ca": 0.0, "Ga": 0.01}, "lowest_empty_state_shares": {"O": 0.69, "Si": 0.26, "Hf": 0.0, "Ca": 0.04, "Ga": 0.0}, "threshold_shift_V": -3.326, "largest_force_left_eV_per_angstrom": 0.097, "dopants": {"Ca": {"effective_coordination_number": 4.97, "oxygen_bond_angstrom": 2.325, "share_of_its_oxygens_on_Si": 0.6, "share_of_its_oxygens_on_Hf": 0.5}, "Ga": {"effective_coordination_number": 4.42, "oxygen_bond_angstrom": 1.891, "share_of_its_oxygens_on_Si": 0.29, "share_of_its_oxygens_on_Hf": 0.71}}, "Si_O_Si_bridges": 42, "oxygens_on_one_Si": 11, "O_O_bonds": 0}, "structure_from_the_learned_potentials": {"cell_angstrom": [10.5, 10.5, 29.0], "elements": "O Si Si O O O Si O O O O Si O Si Si O Si Si O O O Si Si O O O O O O O O O Si O O O Si Si O O O Si O O O O Si O Si O Si O O O O Si O O Si Si O O Si Si O O Si O Si O O O Hf O O Hf O O Hf O O O Hf Hf Hf O O Hf O O Hf O O Hf O O O Hf O O O O O O Hf Hf O O O O O O O O O O O Hf Hf O O O O O O Hf Hf O O Hf O O Hf Hf Hf O O O O Hf O Hf Hf Hf O O O O Ca O Ga Ca Ca O Ca Ga O O Ga O Ga O", "tags": "110111100111101011111011101101111001010000000011000001100111110010010000122122112221122122111222111111122111211212221221112122122211222221111221111111111111111111", "positions_angstrom": [[2.939, 3.043, 11.866], [1.719, 7.817, 9.595], [0.545, 3.571, 9.036], [4.952, 4.145, 13.171], [0.048, 4.665, 10.125], [0.266, 2.736, 12.462], [7.113, 2.762, 10.743], [4.433, 6.752, 5.449], [5.133, 9.379, 5.945], [9.683, 0.009, 10.86], [4.864, 5.472, 9.675], [10.009, 6.077, 10.728], [6.964, 0.006, 12.561], [8.955, 9.348, 7.086], [5.331, 0.061, 12.422], [5.259, 4.156, 5.505], [9.926, 5.536, 13.888], [7.832, 0.106, 13.998], [0.91, 5.383, 14.437], [7.366, 1.325, 9.791], [8.199, 2.749, 11.867], [8.358, 6.497, 8.339], [4.484, 2.89, 12.318], [8.81, 1.43, 13.924], [5.532, 2.723, 11.042], [4.256, 7.725, 7.886], [8.677, 6.493, 9.91], [9.852, 5.958, 12.294], [6.817, 6.023, 8.263], [3.822, 2.011, 16.629], [8.839, 9.403, 14.284], [4.562, 9.29, 12.978], [6.105, 0.104, 9.566], [9.848, 2.943, 8.062], [9.446, 10.3, 8.3], [4.778, 1.471, 13.101], [4.066, 5.213, 5.883], [4.732, 5.79, 13.435], [5.896, 3.523, 7.915], [5.955, 1.586, 5.99], [10.474, 4.151, 5.772], [6.244, 3.152, 6.369], [1.408, 8.662, 8.123], [2.59, 8.597, 5.882], [10.284, 9.016, 6.16], [8.441, 7.936, 7.659], [9.27, 2.737, 13.101], [1.25, 2.412, 9.927], [6.064, 0.06, 6.603], [7.864, 3.404, 6.183], [1.165, 8.214, 6.589], [2.559, 4.74, 5.435], [1.379, 4.453, 7.938], [7.294, 9.487, 9.626], [1.76, 0.655, 11.743], [1.242, 4.994, 6.387], [0.971, 6.608, 6.418], [2.447, 6.427, 9.351], [1.562, 2.213, 11.648], [8.614, 10.458, 9.746], [5.077, 0.1, 10.766], [7.3, 4.112, 9.914], [9.262, 3.897, 6.847], [3.867, 6.323, 8.676], [2.573, 8.788, 10.535], [5.434, 0.229, 8.103], [4.122, 8.143, 6.288], [0.376, 7.42, 10.354], [6.134, 4.733, 8.976], [9.126, 5.378, 7.489], [7.634, 10.082, 6.446], [3.843, 5.244, 7.482], [1.79, 9.8, 16.291], [5.536, 7.715, 21.748], [5.534, 10.438, 21.554], [3.796, 7.744, 18.109], [9.035, 7.714, 21.746], [7.287, 5.229, 23.509], [2.044, 6.803, 15.269], [8.967, 8.786, 17.699], [9.038, 10.438, 21.555], [0.284, 2.788, 23.559], [9.035, 3.936, 23.136], [8.938, 5.162, 19.341], [7.69, 2.302, 18.288], [3.784, 5.229, 23.51], [9.033, 2.464, 21.746], [5.62, 1.708, 16.036], [3.784, 8.037, 23.561], [7.285, 2.787, 23.565], [9.132, 10.014, 19.386], [1.464, 0.395, 14.798], [2.444, 6.13, 17.388], [9.036, 9.185, 23.138], [0.286, 8.037, 23.561], [0.286, 10.48, 23.512], [0.297, 1.086, 19.981], [2.128, 5.167, 19.121], [5.524, 6.317, 17.816], [5.469, 8.902, 17.785], [9.461, 3.425, 18.472], [7.267, 9.123, 19.634], [8.443, 6.024, 17.681], [0.284, 5.23, 23.51], [2.036, 3.935, 23.136], [7.243, 7.702, 18.099], [3.723, 6.388, 19.827], [6.89, 3.117, 16.466], [7.285, 10.478, 23.512], [9.221, 0.993, 17.888], [0.519, 8.318, 15.731], [9.037, 5.189, 21.552], [7.101, 3.91, 19.345], [2.036, 10.438, 21.555], [5.536, 5.189, 21.553], [5.536, 2.464, 21.749], [6.075, 1.0, 17.779], [5.536, 3.936, 23.136], [7.285, 6.6, 22.036], [7.266, 6.428, 19.93], [0.323, 5.863, 19.725], [0.218, 9.024, 19.931], [2.036, 2.463, 21.747], [7.325, 1.157, 19.931], [3.785, 2.788, 23.562], [3.785, 1.349, 22.038], [5.519, 5.139, 19.43], [7.286, 8.037, 23.563], [2.034, 5.189, 21.553], [2.035, 9.185, 23.137], [1.66, 3.284, 18.474], [1.628, 0.7, 17.828], [0.284, 6.599, 22.035], [5.536, 9.185, 23.138], [0.284, 1.349, 22.036], [2.035, 7.715, 21.745], [3.785, 10.479, 23.513], [3.862, 9.087, 19.713], [9.106, 4.08, 13.972], [1.901, 9.998, 19.545], [4.013, 3.922, 19.025], [7.284, 1.349, 22.038], [3.785, 6.6, 22.035], [5.55, 10.249, 19.397], [9.092, 6.531, 14.79], [1.935, 7.986, 13.486], [3.774, 1.135, 19.725], [3.358, 8.454, 16.0], [0.491, 9.778, 13.277], [2.007, 8.639, 18.106], [0.271, 2.041, 18.396], [5.478, 8.375, 15.064], [1.196, 0.103, 9.727], [4.147, 6.539, 12.11], [7.3, 5.462, 15.706], [3.256, 8.107, 12.282], [3.666, 5.927, 14.647], [7.286, 7.794, 16.076], [9.111, 8.186, 15.796], [6.093, 6.381, 14.001], [3.28, 2.316, 18.354], [6.57, 0.201, 15.022]]}, "structure_after_r2SCAN": {"cell_angstrom": [10.5, 10.5, 29.0], "elements": "O Si Si O O O Si O O O O Si O Si Si O Si Si O O O Si Si O O O O O O O O O Si O O O Si Si O O O Si O O O O Si O Si O Si O O O O Si O O Si Si O O Si Si O O Si O Si O O O Hf O O Hf O O Hf O O O Hf Hf Hf O O Hf O O Hf O O Hf O O O Hf O O O O O O Hf Hf O O O O O O O O O O O Hf Hf O O O O O O Hf Hf O O Hf O O Hf Hf Hf O O O O Hf O Hf Hf Hf O O O O Ca O Ga Ca Ca O Ca Ga O O Ga O Ga O", "tags": "110111100111101011111011101101111001010000000011000001100111110010010000122122112221122122111222111111122111211212221221112122122211222221111221111111111111111111", "positions_angstrom": [[2.913, 3.123, 11.763], [1.728, 7.833, 9.585], [0.545, 3.571, 9.036], [4.741, 4.296, 13.238], [0.045, 4.691, 10.095], [0.29, 2.765, 12.46], [7.141, 2.828, 10.794], [4.433, 6.752, 5.449], [5.133, 9.379, 5.945], [9.681, 0.059, 10.853], [4.859, 5.466, 9.665], [10.016, 6.102, 10.716], [6.897, 0.281, 12.467], [8.955, 9.348, 7.086], [5.262, 0.231, 12.4], [5.259, 4.156, 5.505], [9.939, 5.684, 13.892], [7.716, 0.303, 13.952], [0.93, 5.603, 14.433], [7.357, 1.391, 9.801], [8.303, 2.885, 11.83], [8.358, 6.497, 8.339], [4.418, 3.037, 12.335], [8.72, 1.606, 13.945], [5.573, 2.874, 11.15], [4.256, 7.725, 7.886], [8.681, 6.51, 9.9], [9.867, 6.012, 12.272], [6.817, 6.023, 8.263], [3.67, 2.439, 16.404], [8.69, 9.565, 14.14], [4.543, 9.412, 12.902], [6.09, 0.176, 9.584], [9.848, 2.943, 8.062], [9.446, 10.3, 8.3], [4.65, 1.605, 13.109], [4.066, 5.213, 5.883], [4.687, 5.982, 13.361], [5.896, 3.523, 7.915], [5.955, 1.586, 5.99], [10.474, 4.151, 5.772], [6.244, 3.152, 6.369], [1.408, 8.662, 8.123], [2.59, 8.597, 5.882], [10.284, 9.016, 6.16], [8.441, 7.936, 7.659], [9.308, 2.852, 13.128], [1.234, 2.415, 9.912], [6.064, 0.06, 6.603], [7.864, 3.404, 6.183], [1.165, 8.214, 6.589], [2.559, 4.74, 5.435], [1.379, 4.453, 7.938], [7.27, 9.549, 9.639], [1.798, 0.675, 11.686], [1.242, 4.994, 6.387], [0.971, 6.608, 6.418], [2.439, 6.437, 9.323], [1.567, 2.228, 11.644], [8.602, 10.5, 9.75], [5.011, 0.269, 10.729], [7.319, 4.12, 9.875], [9.262, 3.897, 6.847], [3.867, 6.323, 8.676], [2.592, 8.846, 10.452], [5.434, 0.229, 8.103], [4.122, 8.143, 6.288], [0.38, 7.441, 10.324], [6.134, 4.733, 8.976], [9.126, 5.378, 7.489], [7.634, 10.082, 6.446], [3.843, 5.244, 7.482], [1.622, 10.18, 16.119], [5.362, 8.191, 21.539], [5.361, 10.914, 21.345], [3.639, 8.188, 17.982], [8.862, 8.19, 21.537], [7.114, 5.704, 23.3], [1.967, 7.124, 15.228], [8.795, 9.206, 17.492], [8.864, 10.914, 21.346], [0.111, 3.264, 23.35], [8.862, 4.412, 22.927], [8.774, 5.569, 19.16], [7.514, 2.714, 18.051], [3.611, 5.705, 23.3], [8.86, 2.94, 21.537], [5.447, 2.034, 15.816], [3.611, 8.513, 23.352], [7.111, 3.263, 23.356], [8.962, 10.471, 19.2], [1.274, 0.668, 14.555], [2.294, 6.545, 17.237], [8.863, 9.661, 22.929], [0.112, 8.513, 23.352], [0.112, 10.955, 23.303], [0.132, 1.548, 19.757], [1.956, 5.575, 18.99], [5.358, 6.742, 17.614], [5.314, 9.316, 17.59], [9.283, 3.848, 18.262], [7.104, 9.564, 19.445], [8.36, 6.478, 17.513], [0.111, 5.705, 23.3], [1.862, 4.411, 22.927], [7.077, 8.124, 17.943], [3.555, 6.829, 19.634], [6.738, 3.436, 16.181], [7.112, 10.954, 23.302], [9.051, 1.417, 17.664], [0.407, 8.614, 15.554], [8.863, 5.664, 21.343], [6.913, 4.352, 19.046], [1.862, 10.913, 21.345], [5.362, 5.665, 21.344], [5.362, 2.94, 21.54], [5.888, 1.407, 17.578], [5.362, 4.411, 22.927], [7.111, 7.076, 21.827], [7.09, 6.863, 19.712], [0.153, 6.276, 19.514], [0.049, 9.49, 19.715], [1.862, 2.939, 21.538], [7.158, 1.61, 19.708], [3.612, 3.264, 23.353], [3.611, 1.824, 21.828], [5.345, 5.568, 19.24], [7.112, 8.512, 23.354], [1.861, 5.664, 21.344], [1.862, 9.66, 22.928], [1.488, 3.727, 18.254], [1.453, 1.132, 17.593], [0.111, 7.075, 21.826], [5.363, 9.661, 22.929], [0.11, 1.825, 21.827], [1.861, 8.191, 21.536], [3.612, 10.955, 23.304], [3.701, 9.537, 19.536], [9.188, 4.201, 13.984], [1.733, 10.469, 19.353], [3.836, 4.355, 18.849], [7.111, 1.825, 21.829], [3.611, 7.076, 21.826], [5.391, 10.691, 19.211], [9.066, 6.715, 14.708], [1.822, 8.158, 13.323], [3.597, 1.584, 19.496], [3.187, 8.85, 15.834], [0.332, 9.847, 13.183], [1.848, 9.072, 17.932], [0.097, 2.482, 18.159], [5.296, 8.495, 14.995], [1.201, 0.119, 9.711], [4.068, 6.649, 12.0], [7.218, 5.735, 15.632], [3.215, 8.24, 12.229], [3.711, 6.406, 14.59], [7.161, 8.059, 15.895], [9.0, 8.408, 15.71], [6.118, 6.488, 13.792], [3.117, 2.768, 18.127], [6.419, 0.427, 14.911]]}, "run_times": ["melt and quench of 2 cells with the learned potential PET-MAD, 64 runs (162 atoms): 1,924 to 5,153 s each on 4 vCPUs (AMD EPYC, Intel Xeon).", "r²SCAN relaxation, 127 runs (162 atoms): 104 to 951 s each on 16 vCPUs (AMD EPYC, Intel Xeon).", "HSE06 single point, 4 runs (162 atoms): 453 to 1,264 s each on 16 vCPUs (AMD EPYC, Intel Xeon)."]}